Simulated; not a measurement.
{"formula": "Sc12ZrIn3", "space_group": "P4/mmm", "property": "electric field gradients and quadrupole couplings", "method": {"name": "r²SCAN", "program": "dft", "known_error": "In our tests on 74 crystals, none a known magnet or with a U, 83 quadrupole couplings lay typically 10% from the measured ones, but small ones can be far off, and in four salts with nearly degenerate d orbitals Fe's Mössbauer splittings were mostly 1.6 to 3 times too large."}, "notes": ["The gradients are for atoms at rest. Vzz is the tensor's principal value of largest size. A coupling is the size of eQVzz/h, for the isotope's tabulated quadrupole moment Q (Stone, IAEA, INDC(NDS)-0833, 2021). A site's number counts its element's sites in the structure's order.", "Spin–orbit coupling is left out, which can move the gradients at and beside In. In our tests it moved some heavy elements' by next to nothing, and Bi's in Bi₂Se₃ by over half.", "The remaining notes are on the crystal's structure and ground state.", "r²SCAN can give a metal moments that are too large, or that the real one lacks, and can choose the wrong order."], "caution": "Some of these results are doubtful; see the notes after them.", "values": {"sites": {"Sc1": {"Vzz_1e21_V_per_m2": 2.04, "asymmetry": 0.12, "isotope": "45Sc", "quadrupole_coupling_size_MHz": 10.8, "highest_NQR_line_MHz": 2.32}, "Sc2": {"Vzz_1e21_V_per_m2": -1.64, "asymmetry": 0.0, "isotope": "45Sc", "quadrupole_coupling_size_MHz": 8.74, "highest_NQR_line_MHz": 1.87}, "Sc3": {"Vzz_1e21_V_per_m2": -1.32, "asymmetry": 0.02, "isotope": "45Sc", "quadrupole_coupling_size_MHz": 7.02, "highest_NQR_line_MHz": 1.5}, "Sc4": {"Vzz_1e21_V_per_m2": null}, "Sc5": {"Vzz_1e21_V_per_m2": -1.71, "asymmetry": 0.21, "isotope": "45Sc", "quadrupole_coupling_size_MHz": 9.08, "highest_NQR_line_MHz": 1.94}, "Zr": {"Vzz_1e21_V_per_m2": null}, "In1": {"Vzz_1e21_V_per_m2": 0.57, "asymmetry": 0.04, "Vzz_axis": "along c", "isotope": "115In", "quadrupole_coupling_size_MHz": 10.6, "highest_NQR_line_MHz": 1.77}, "In2": {"Vzz_1e21_V_per_m2": 3.37, "asymmetry": 0.03, "Vzz_axis": "along c", "isotope": "115In", "quadrupole_coupling_size_MHz": 62.9, "highest_NQR_line_MHz": 10.5}}}, "structure": {"cell": {"a": 4.547, "c": 18.169}, "sites": [["Sc", "1a", 0, 0, 0], ["Sc", "1b", 0, 0, 0.5], ["Sc", "2g", 0, 0, 0.2547], ["Sc", "4i", 0, 0.5, 0.1258], ["Sc", "4i", 0, 0.5, 0.3758], ["Zr", "1c", 0.5, 0.5, 0], ["In", "1d", 0.5, 0.5, 0.5], ["In", "2h", 0.5, 0.5, 0.2519]], "relaxed_in": "r²SCAN", "starting_structure": "a calculated one from the Alexandria database"}, "ground_state": {"method": "r²SCAN", "program": "dft", "energy_above_hull_meV_per_atom": 36, "magnetic_order": "ferromagnetic", "kind_of_order_is_decided_in_this_method": false}, "notes_on_the_results": {"notes": ["In 10²¹ V/m², Vzz comes out as +0.46 (asymmetry 0.14) at Sc4 and +2.59 (asymmetry 0.43) at Zr. That isn't given as a value, since it changes much with the k-points.", "At In2, a coarser mesh of k-points changes the gradient by 6%.", "At Sc1, Sc2, Sc3 and Sc5, a coarser mesh of k-points may change the gradient by up to a quarter, or by 0.04 × 10²¹ V/m² where it is small.", "The gradients are those of the magnetic state, whose order, uneven filling of the orbitals or slight distortion can give a site a gradient or an asymmetry that the structure's symmetry forbids. Where it makes a site's atoms differ, the largest is given. Vzz runs from +0.34 to +0.46 at Sc4. An NQR line leaves out the hyperfine field of that order, which would split it.", "The remaining notes are on the crystal's structure and ground state.", "The magnetic order is undecided, since the lowest states are too close to rank with confidence."]}, "run_times": {"this_property": ["r²SCAN single point with electric field gradients, 2 runs (32 atoms, spin-polarised): 3.2 min (100 k-points) and 4.9 min (128 k-points) on 16 vCPUs (AMD EPYC).", "r²SCAN single point (32 atoms, 288 k-points, spin-polarised): 9.0 min on 16 vCPUs (AMD EPYC).", "Together these used 4.6 vCPU-hours."]}}